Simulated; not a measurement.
{"material": "A free film of polar orthorhombic (Pca2₁) Hf0.5Zr0.5O2 with (010) faces, 6 layers of cations thick, in a 2×1 cell, at its crystal's own lattice, bare, doped with 1 × (2 Gd for Hf and 1 O vacancy) in the cell", "series": ["A free film of Hf0.5Zr0.5O2, 6 layers of cations thick, with 4 in each, at its crystal's own lattice, doped with 1 × (2 Gd for Hf and 1 O vacancy) in the cell. What changes is the phase and its face.", "A free film of a compound in the phase polar orthorhombic (Pca2₁) with (010) faces, 6 layers of cations thick, in a 2×1 cell, at its crystal's own lattice, bare, doped with 1 × (2 Gd for the host's cation and 1 O vacancy) in the cell. What changes is the compound.", "A free film of polar orthorhombic (Pca2₁) Hf0.5Zr0.5O2 with (010) faces, 6 layers of cations thick, in a 2×1 cell, at its crystal's own lattice, bare, doped with 1 × (a dopant's neutral group) in the cell. What changes is the dopant."], "method": "Plane-wave PAW DFT in VASP 6.6.1, with static nuclei and a 600 eV cutoff, on a neutral periodic film of Zr12Hf10Gd2O47 with 14 Å of vacuum and a dipole correction. It was cut from the crystal's r²SCAN+rVV10 structure (indexed on a cell of 5.248, 5.039 and 5.061 Å at 90.0°, 90.2° and 90.0°), with a face of 10.123 × 5.248 Å at 90.2°. Hf and Zr fill alternate planes, which cross the film. The 4f shell of Gd is held in the core. Energies are on a 1×2 k-mesh that is shifted off Γ. Levels are on a 1×2 one with Γ, which can miss a band's edge, and so are HSE06's energies, as differences from r²SCAN+rVV10's. One-shot HSE06 is HSE06's energy and levels on r²SCAN+rVV10's orbitals, without self-consistency. There is no vibrational energy, substrate or electrode. The cell has 24 cation sites, 4 in each layer, so the dopants aren't dilute. At each depth the learned potential PET-MAD, with an electrostatic term of ours, searched their sites and surroundings, from the undoped film's r²SCAN+rVV10 structure. The dopants stay in the named layers of cations, or for an anion beside them, and anything that only balances their charge may lie about a layer further. The middle is only 2 layers under a face's, so it isn't the bulk. It is both central layers, which dopants may share, so the sign of the vacuum's step there can depend on which the search took. A dopant may also take a Zr's place, and that Zr then takes a nearby Hf's in its layer. r²SCAN+rVV10 relaxed the lowest few, with every atom free and steps from PET-MAD, and the other functionals' values are single points on the lowest that keeps the phase, or failing that the lowest. For the solution energy the undoped film takes up 2 cations of bixbyite Gd2O3 and gives off 2 cations of monoclinic HfO2. By our own mark, a doped film keeps its phase if the bonds of the half of its cations that lie furthest from the dopants are, as vectors, within 0.16 Å of the undoped film's on average.", "known_errors": ["r²SCAN+rVV10's segregation energies, against 4 estimated from annealed surfaces (Y in ZrO2 and Al2O3, Ca in MgO and Mg in Al2O3): 143% off on average (our mark is 50%), and 3 are too large in size; 4 of 4 have the right sign. This missed our marks. Their trends across dopants, and the solution energies, are unchecked.", "The crystals' ionisation energies in HSE06, one-shot or self-consistent, against 9 from photoemission on oxides and GaN: 7% off on average (our mark is 10%), and 3 are too large in size; the changes between them are 71% off (mark 50%), and 24 of 27 go the right way. This missed our marks.", "A search with twice the effort, from another seed, found a lower form, by over 0.05 eV a cell, in 3 of 35 of the dopants' depths that keep their phase. The largest gain was 1.05 eV a cell, or 70% of their mean solution energy.", "In PBEsol, Quantum ESPRESSO's energies for each area differ from VASP's by 1.1% on average, in 82 of our bare films.", "On average over the 306 of our bare Hf0.5Zr0.5O2 films that had both, one-shot HSE06 differs from self-consistent HSE06 by 0.2% in the energy for each area, +0.05 eV (+0.6%) in the ionisation energy and +0.13 eV (+2.4%) in the gap.", "A dopant's own empty level may be further off. One-shot gaps are wider than self-consistent ones by 10% in TiO2, 32% in CeO2, and within 5% of them in our other compounds that had both.", "A doped film often has several nearly tied forms, and which is lowest can change the vacuum's step by 1 eV, or as much as its whole size."], "doubts": ["Some of these results are doubtful; see the notes after them."], "thickness_at_the_crystal's_density_nm": 1.51, "segregation_energy_eV_per_Gd": {"about": "The film's energy with the dopants there, over that with them in its middle.", "in the top layer": {"r²SCAN+rVV10": -0.026, "r²SCAN": 0.066, "PBEsol": 0.068, "LDA": -0.057, "one-shot HSE06": 0.112, "methods_agree_on_the_sign": "no"}, "in the second layer": {"r²SCAN+rVV10": -0.11, "r²SCAN": -0.141, "PBEsol": -0.12, "LDA": -0.033, "one-shot HSE06": -0.174, "methods_agree_on_the_sign": "yes"}}, "about_the_edges": "Against the vacuum beside each face. The film's own edges are its last filled and first empty levels, wherever in the film they lie.", "the_undoped_film's_own_edges_eV": {"r²SCAN+rVV10": {"top": {"ionisation_energy": 8.07, "electron_affinity": 3.9}, "bottom": {"ionisation_energy": 8.07, "electron_affinity": 3.9}, "gap": 4.18}, "one-shot HSE06": {"top": {"ionisation_energy": 8.84, "electron_affinity": 3.45}, "bottom": {"ionisation_energy": 8.84, "electron_affinity": 3.45}, "gap": 5.4}}, "about_the_sites": "Coordinations are Hoppe's effective ones, with their weighted bond lengths, and charges are Bader's. A vacancy's place is the undoped film's O site that is left over when the others are paired with the doped film's anions. Those often move so that two or more sites share the vacancy, and another of them, a few Å away, could then as well have been given.", "with_the_dopants": {"in the top layer": {"search": "PET-MAD relaxed 1050 starts, of which 0 left the phase, and r²SCAN+rVV10 relaxed 5. Of PET-MAD's starts, 6 came from the forms that like dopants or hosts take. The others ended +0.01, +0.04, +0.11 and +0.13 eV from this one.", "r²SCAN+rVV10_change_in_the_bonds_far_from_them_A": 0.01, "that_change_in_each_layer_from_the_top_A": [0.68, 0.28, 0.1, 0.02, 0.01, 0.0], "solution_energy_eV_per_Gd": {"r²SCAN+rVV10": -0.2, "r²SCAN": -0.096, "PBEsol": -0.121, "LDA": -0.298, "one-shot HSE06": -0.043, "methods_agree_on_the_sign": "yes"}, "change_from_the_undoped_film_in_the_top's_vacuum_over_the_bottom's_eV": {"r²SCAN+rVV10": -1.77, "r²SCAN": -1.78, "PBEsol": -1.63, "LDA": -1.63}, "the_film's_own_edges_eV": {"r²SCAN+rVV10": {"top": {"ionisation_energy": 6.3, "electron_affinity": 2.49}, "bottom": {"ionisation_energy": 8.08, "electron_affinity": 4.27}, "gap": 3.8}, "one-shot HSE06": {"top": {"ionisation_energy": 7.07, "electron_affinity": 2.26}, "bottom": {"ionisation_energy": 8.85, "electron_affinity": 4.04}, "gap": 4.81}}, "r²SCAN+rVV10_sites": [{"what": "Gd", "depth_under_the_top_layer_A": -0.08, "coordination": 5.0, "bond_A": 2.226, "bader_charge_e": 2.06}, {"what": "Gd", "depth_under_the_top_layer_A": -0.06, "distances_to_those_before_A": [3.56], "coordination": 5.0, "bond_A": 2.222, "bader_charge_e": 2.06}, {"what": "O vacancy", "depth_under_the_top_layer_A": -1.27, "distances_to_those_before_A": [2.07, 2.65]}]}, "in the second layer": {"search": "PET-MAD relaxed 894 starts, of which 30 left the phase, and r²SCAN+rVV10 relaxed 5. Of PET-MAD's starts, 8 came from the forms that like dopants or hosts take. The others ended +0.07, +0.37, +0.39 and +0.40 eV from this one.", "r²SCAN+rVV10_change_in_the_bonds_far_from_them_A": 0.13, "that_change_in_each_layer_from_the_top_A": [1.03, 0.88, 0.5, 0.25, 0.09, 0.03], "solution_energy_eV_per_Gd": {"r²SCAN+rVV10": -0.284, "r²SCAN": -0.303, "PBEsol": -0.309, "LDA": -0.274, "one-shot HSE06": -0.328, "methods_agree_on_the_sign": "yes"}, "change_from_the_undoped_film_in_the_top's_vacuum_over_the_bottom's_eV": {"r²SCAN+rVV10": -0.42, "r²SCAN": -0.42, "PBEsol": -0.37, "LDA": -0.37}, "the_film's_own_edges_eV": {"r²SCAN+rVV10": {"top": {"ionisation_energy": 7.69, "electron_affinity": 3.49}, "bottom": {"ionisation_energy": 8.12, "electron_affinity": 3.91}, "gap": 4.21}, "one-shot HSE06": {"top": {"ionisation_energy": 8.46, "electron_affinity": 3.04}, "bottom": {"ionisation_energy": 8.89, "electron_affinity": 3.46}, "gap": 5.42}}, "r²SCAN+rVV10_sites": [{"what": "Gd", "depth_under_the_top_layer_A": 2.6, "coordination": 6.4, "bond_A": 2.357, "bader_charge_e": 2.15}, {"what": "Gd", "depth_under_the_top_layer_A": 2.42, "distances_to_those_before_A": [4.65], "coordination": 6.8, "bond_A": 2.344, "bader_charge_e": 2.17}, {"what": "O vacancy", "depth_under_the_top_layer_A": 1.83, "distances_to_those_before_A": [2.03, 3.98]}]}, "in the middle": {"search": "PET-MAD relaxed 1013 starts, of which 172 left the phase, and r²SCAN+rVV10 relaxed 3. Of PET-MAD's starts, 10 came from the forms that like dopants or hosts take. The others ended -0.03 (out of the phase) and +0.08 eV from this one.", "r²SCAN+rVV10_change_in_the_bonds_far_from_them_A": 0.12, "that_change_in_each_layer_from_the_top_A": [0.31, 0.8, 0.61, 0.08, 0.03, 0.01], "solution_energy_eV_per_Gd": {"r²SCAN+rVV10": -0.174, "r²SCAN": -0.162, "PBEsol": -0.189, "LDA": -0.241, "one-shot HSE06": -0.154, "methods_agree_on_the_sign": "yes"}, "change_from_the_undoped_film_in_the_top's_vacuum_over_the_bottom's_eV": {"r²SCAN+rVV10": -0.1, "r²SCAN": -0.1, "PBEsol": -0.06, "LDA": -0.07}, "the_film's_own_edges_eV": {"r²SCAN+rVV10": {"top": {"ionisation_energy": 7.97, "electron_affinity": 4.36}, "bottom": {"ionisation_energy": 8.08, "electron_affinity": 4.46}, "gap": 3.61}, "one-shot HSE06": {"top": {"ionisation_energy": 8.74, "electron_affinity": 3.92}, "bottom": {"ionisation_energy": 8.85, "electron_affinity": 4.02}, "gap": 4.83}}, "r²SCAN+rVV10_sites": [{"what": "Gd", "depth_under_the_top_layer_A": 4.99, "coordination": 7.2, "bond_A": 2.33, "bader_charge_e": 2.12}, {"what": "Gd", "depth_under_the_top_layer_A": 4.98, "distances_to_those_before_A": [4.8], "coordination": 7.4, "bond_A": 2.339, "bader_charge_e": 2.13}, {"what": "O vacancy", "depth_under_the_top_layer_A": 3.59, "distances_to_those_before_A": [1.83, 4.7]}]}}, "r²SCAN+rVV10_structure_with_the_dopants_in_the_second_layer": {"cell_A": [[10.123, 0.0, 0.0], [-0.019, 5.248, 0.0], [0.0, 0.0, 29.2]], "fractional_positions": {"O": "0.5806 0.6217 0.7604; 0.7790 0.1072 0.7584; 0.2479 0.5736 0.7582; 0.9176 0.5786 0.7457; 0.0690 0.1010 0.7103; 0.5453 0.2866 0.6964; 0.7511 0.7107 0.6780; 0.2606 0.3905 0.6726; 0.4293 0.7837 0.6697; 0.8137 0.2217 0.6672; 0.0248 0.6770 0.6663; 0.5551 0.3607 0.5987; 0.0270 0.2901 0.5913; 0.3083 0.1820 0.5908; 0.7491 0.7944 0.5905; 0.9972 0.7847 0.5815; 0.2435 0.7004 0.5796; 0.4939 0.8070 0.5774; 0.7842 0.3371 0.5679; 0.7255 0.8866 0.5073; 0.4896 0.2551 0.5056; 0.2299 0.2798 0.5050; 0.9811 0.2549 0.4997; 0.9794 0.7564 0.4935; 0.2274 0.7677 0.4918; 0.4865 0.7522 0.4890; 0.7157 0.4144 0.4825; 0.2870 0.1274 0.4268; 0.8068 0.1266 0.4240; 0.0613 0.3719 0.4193; 0.5171 0.3339 0.4137; 0.5626 0.8568 0.4028; 0.0284 0.8506 0.4012; 0.2965 0.6335 0.3975; 0.7888 0.6305 0.3910; 0.9839 0.2780 0.3361; 0.7324 0.2528 0.3350; 0.2382 0.9013 0.3286; 0.4773 0.7569 0.3248; 0.4818 0.2588 0.3236; 0.9892 0.7763 0.3122; 0.7298 0.7762 0.3094; 0.2175 0.4048 0.3025; 0.7009 0.3116 0.2494; 0.9799 0.2968 0.2456; 0.4836 0.8643 0.2398; 0.2020 0.8841 0.2396", "Hf": "0.7178 0.4218 0.7282; 0.1025 0.4682 0.7188; 0.6288 0.5667 0.5410; 0.0986 0.5336 0.5376; 0.6241 0.0753 0.4590; 0.1059 0.0431 0.4559; 0.6028 0.5349 0.3613; 0.1229 0.5785 0.3598; 0.1020 0.0947 0.2831; 0.6019 0.0452 0.2819", "Zr": "0.4204 0.5536 0.7249; 0.8883 0.9282 0.7153; 0.8696 0.5303 0.6230; 0.3829 0.5137 0.6173; 0.8765 0.0204 0.5459; 0.3613 0.9806 0.5336; 0.3573 0.4847 0.4578; 0.8825 0.5010 0.4468; 0.3976 0.0160 0.3731; 0.8571 0.9751 0.3620; 0.8506 0.4580 0.2856; 0.3344 0.6971 0.2729", "Gd": "0.6072 0.0074 0.6391; 0.1481 0.0172 0.6326"}}, "notes_on_the_results": {"doubts": ["PET-MAD hasn't shown that the film with the dopants in the second layer returns to its phase with the host's own atoms put back, so its values may include a lasting rearrangement of the host.", "The film with the dopants in the middle is only metastable. Another, in which the bonds far from them change by 0.17 Å, lies 0.03 eV a cell lower in r²SCAN+rVV10. No barrier towards the lower film was calculated, so this one may only rest on a shoulder on the way there.", "PET-MAD hasn't shown that the film with the dopants in the middle returns to its phase with the host's own atoms put back, so its values may include a lasting rearrangement of the host.", "With the dopants in the middle, the bonds of a face's layer change by 0.31 Å, though the film passes our mark, so the values that count from it include that rearrangement.", "The undoped film may have such a lower form too, whether or not its own record has found one, so this doesn't show that the dopants cause it."]}, "run_times": ["a crystal's r²SCAN+rVV10 relaxation in VASP, with steps from PET-MAD, 6 runs (12 to 24 atoms): 246 to 776 s each on 16 vCPUs (AMD EPYC, Intel Xeon).", "a search of the faces with the learned potential PET-MAD, 4 runs (36 to 72 atoms): 166 to 295 s each on 16 vCPUs (AMD EPYC, Intel Xeon).", "a film's r²SCAN+rVV10 relaxation in VASP, with steps from PET-MAD, 18 runs (36 to 72 atoms): 673 to 2,496 s each on 16 vCPUs (AMD EPYC, Intel Xeon).", "a search of the dopants' sites with the learned potential PET-MAD, 12 runs (71 atoms): 343 to 1,895 s each on 32 vCPUs (AMD EPYC, Intel Xeon).", "a search of the dopants' sites with the learned potential PET-MAD, 10 runs (71 atoms): 17 to 123 s each on 8 vCPUs (AMD EPYC, Intel Xeon).", "a film's single points in VASP, in r²SCAN+rVV10, r²SCAN, PBEsol and the LDA, with Bader's charges by critic2, 4 runs (71 to 72 atoms): 1,016 to 2,139 s each on 16 vCPUs (AMD EPYC).", "a film's one-shot HSE06 single point in VASP, after one in r²SCAN+rVV10, 4 runs (71 to 72 atoms): 482 to 1,431 s each on 16 vCPUs (AMD EPYC).", "a crystal's single points in VASP, in r²SCAN+rVV10, r²SCAN, PBEsol and the LDA, with Bader's charges by critic2 (24 atoms): 301 s on 8 vCPUs (AMD EPYC).", "a crystal's one-shot HSE06 single point in VASP, after one in r²SCAN+rVV10, 2 runs (24 to 40 atoms): 190 to 790 s each on 16 vCPUs (AMD EPYC).", "a crystal's r²SCAN+rVV10 relaxation in VASP, with steps from PET-MAD (40 atoms): 1,020 s on 32 vCPUs (Intel Xeon).", "a crystal's single points in VASP, in r²SCAN+rVV10, r²SCAN, PBEsol and the LDA, with Bader's charges by critic2 (40 atoms): 700 s on 32 vCPUs (AMD EPYC).", "a crystal's single points in VASP, in r²SCAN+rVV10, r²SCAN, PBEsol and the LDA, with Bader's charges by critic2 (12 atoms): 176 s on 16 vCPUs (AMD EPYC).", "a crystal's one-shot HSE06 single point in VASP, after one in r²SCAN+rVV10 (12 atoms): 135 s on 8 vCPUs (AMD EPYC)."]}